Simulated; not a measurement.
{"formula": "Sr2Ir2In", "space_group": "Immm", "property": "relaxed structure and formation energy", "method": {"name": "r²SCAN", "program": "our DFT code", "known_error": "On alloys and other crystals with few anions or none in our tests, it missed measured formation enthalpies by 0.05 eV per atom and volumes by 1.5% on average. Its competing phases and elements may have used any of our builds. Put on one zero, their energies agreed within 0.13 meV per atom in nine of ten, but about one magnetic run in fifty ended in another state."}, "notes": ["A learned potential took the relaxation's first steps, and DFT finished it. No distortion of lower symmetry was looked for, except any that an order of spins or orbitals brings, so the crystal may be unstable against one.", "The values with spin–orbit coupling rest on a further run, with no atom moved. All the others leave it out. In our tests on six compounds, our DFT code and VASP differed by 0.01 eV per atom on average in the coupling's effect on the formation energy.", "The hull is built from a list of measured and predicted phases of these elements, in the same method. Most of those were relaxed by a learned potential and then loosely by DFT, which in a few left the potential's cell as it was.", "In our tests the cohesive energies of 22 transition metals missed by 0.4 eV per atom on average, and a compound carries its elements' errors in proportion.", "The states at the Fermi level are averaged over about 0.1 eV.", "The formation energy is relative to fcc Sr (ferromagnetic in r²SCAN, unlike the real metal; the moments lower that metal by about 8 meV per Sr atom), fcc Ir and tetragonal In."], "structure": {"cell": {"a": 4.363, "b": 5.924, "c": 9.476}, "sites": [["Sr", "4i", 0, 0, 0.2968], ["Ir", "4g", 0, 0.2876, 0], ["In", "2b", 0, 0.5, 0.5]], "relaxed_in": "r²SCAN", "before_relaxation": {"source": "a calculated one from the Alexandria database", "space_group": "Immm", "cell": {"a": 4.381, "b": 5.992, "c": 9.506}, "sites": [["Sr", "4i", 0, 0, 0.2967], ["Ir", "4g", 0, 0.2876, 0], ["In", "2b", 0, 0.5, 0.5]]}}, "values": {"formation_energy_eV_per_atom": -0.433, "energy_above_hull_meV_per_atom": 20, "cohesive_energy_eV_per_atom": 4.48, "band_gap_eV": 0.0, "states_at_fermi_level_per_eV_per_atom": 0.37, "unenhanced_sommerfeld_coefficient_mJ_per_K2_per_mol_of_atoms": 0.86, "density_g_per_cm3": 9.15, "volume_Å3_per_atom": 24.49, "magnetic_order": "none", "formation_energy_with_spin_orbit_eV_per_atom": -0.419, "band_gap_with_spin_orbit_eV": 0.0, "states_at_fermi_level_with_spin_orbit_per_eV_per_atom": 0.49, "dimensions_of_bonding": 3, "is_polar": false, "nearest_neighbours_Å": {"Ir–Ir": 2.52, "Ir–In": 2.77, "Sr–Ir": 3.17}, "neighbours": {"Sr": "6 Ir (4 at 3.17 and 2 at 3.29 Å), 4 In (2 at 3.53 and 2 at 3.56 Å) and 5 Sr (4 at 3.78 and 1 at 3.85 Å)", "Ir": "1 Ir at 2.52 Å, 2 In at 2.77 Å and 6 Sr (4 at 3.17 and 2 at 3.29 Å)", "In": "4 Ir at 2.77 Å and 8 Sr (4 at 3.53 and 4 at 3.56 Å) [icosahedron]"}, "lowest_mixture_of_other_formulas": [{"formula": "SrIr2", "space_group": "P4_132", "share_of_atoms": 0.6, "formation_energy_eV_per_atom": -0.379, "structure_is_from": "our own calculations"}, {"formula": "SrIn", "space_group": "Fdd2", "share_of_atoms": 0.4, "formation_energy_eV_per_atom": -0.564, "structure_is_from": "the Materials Project"}], "energy_above_that_mixture_meV_per_atom": 20}, "notes_on_the_results": {"notes": ["Another structure of this formula, one from OQMD in space group C2/c, lies 10 meV per atom below the crystal. That structure has a formation energy of −0.443 eV per atom and 24.9 Å³ per atom, and is listed with 10 atoms in its primitive cell. On its own mesh of k-points, that structure's gap is zero in r²SCAN.", "No lower state came from starting with parallel spins."]}, "run_times": {"relaxation_and_ground_state": ["The learned potential PET-MAD, first guess at the structure, which DFT may not use (5 atoms): 10 s on 4 vCPUs (AMD EPYC).", "Our DFT code, r²SCAN single point, 5 runs (5 atoms): from 9 s (80 k-points, spin-polarised) to 19 s (800 k-points) on 4 vCPUs (Intel Xeon), summing to 67 s.", "Our DFT code, r²SCAN relaxation (5 atoms, 320 k-points, 6 steps): 24 s on 4 vCPUs (Intel Xeon).", "Our DFT code, r²SCAN single point with band energies (5 atoms, 432 k-points, bands at 322 k-points): 15 s on 16 vCPUs (Intel Xeon).", "Our DFT code, r²SCAN single point with density of states (5 atoms, 135 k-points, 1,080-point k-mesh for the density of states): 19 s on 4 vCPUs (Intel Xeon).", "Our DFT code, r²SCAN+SOC single point with density of states (5 atoms, 135 k-points, 1,080-point k-mesh for the density of states): 24 s on 16 vCPUs (Intel Xeon).", "Together these used 18 vCPU-minutes."]}}